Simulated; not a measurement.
{"formula": "Sc5Ge2Bi", "space_group": "I4/mcm", "property": "electric field gradients and quadrupole couplings", "method": {"name": "r²SCAN", "program": "dft", "known_error": "In our tests on 74 crystals, none a known magnet or with a U, 83 quadrupole couplings lay typically 10% from the measured ones, but small ones can be far off, and in four salts with nearly degenerate d orbitals Fe's Mössbauer splittings were mostly 1.6 to 3 times too large."}, "notes": ["The gradients are for atoms at rest. Vzz is the tensor's principal value of largest size. A coupling is the size of eQVzz/h, for the isotope's tabulated quadrupole moment Q (Stone, IAEA, INDC(NDS)-0833, 2021, and for Bi arXiv:2503.19488). A site's number counts its element's sites in the structure's order. The gradients are calculated with harder PAW data than usual, which can change the gradients at elements other than Bi by about a tenth.", "Spin–orbit coupling is left out, which can move the gradients at and beside Bi. In our tests it moved some heavy elements' by next to nothing, and Bi's in Bi₂Se₃ by over half.", "The gradients are those of the magnetic state, whose order, uneven filling of the orbitals or slight distortion can give a site a gradient or an asymmetry that the structure's symmetry forbids. Where it makes a site's atoms differ, the largest is given. An NQR line leaves out the hyperfine field of that order, which would split it.", "The remaining notes are on the crystal's structure and ground state.", "r²SCAN can give a metal moments that are too large, or that the real one lacks, and can choose the wrong order."], "caution": "Some of these results are doubtful; see the notes after them.", "values": {"sites": {"Sc1": {"Vzz_1e21_V_per_m2": 5.72, "asymmetry": 0.0, "isotope": "45Sc", "quadrupole_coupling_size_MHz": 30.4, "highest_NQR_line_MHz": 6.52}, "Sc2": {"Vzz_1e21_V_per_m2": -2.18, "asymmetry": 0.74, "isotope": "45Sc", "quadrupole_coupling_size_MHz": 11.6, "highest_NQR_line_MHz": 2.33}, "Ge": {"Vzz_1e21_V_per_m2": 4.34, "asymmetry": 0.47, "isotope": "73Ge", "quadrupole_coupling_size_MHz": 20.6, "highest_NQR_line_MHz": 3.36}, "Bi": {"Vzz_1e21_V_per_m2": 3.33, "asymmetry": 0.0, "Vzz_axis": "along c (towards a neighbouring Sc)", "isotope": "209Bi", "quadrupole_coupling_size_MHz": 34.0, "highest_NQR_line_MHz": 5.66}}}, "structure": {"cell": {"a": 7.368, "c": 12.804}, "sites": [["Sc", "4c", 0, 0, 0], ["Sc", "16l", 0.1543, 0.6543, 0.1407], ["Ge", "8h", 0.3513, 0.8513, 0], ["Bi", "4a", 0, 0, 0.25]], "relaxed_in": "r²SCAN", "starting_structure": "a calculated one from the Alexandria database"}, "ground_state": {"method": "r²SCAN", "program": "dft", "energy_above_hull_meV_per_atom": 46, "magnetic_order": "ferromagnetic"}, "notes_on_the_results": {"notes": ["By Löwdin's projections, Bi's p orbital along the axis of Vzz holds 1.34 electrons, and the two across it 1.36 each on average. These counts move charge from anions to cations, so they compare only between sites with like neighbours, and to about 0.03 electron. In our tests an imbalance of under 0.2 electron followed the gradient poorly.", "At Sc1, Sc2 and Ge, a coarser mesh of k-points may change the gradient by up to a quarter, or by 0.04 × 10²¹ V/m² where it is small."]}, "run_times": {"this_property": ["r²SCAN single point with electric field gradients, 2 runs (16 atoms, spin-polarised, 800 eV cutoff): 80 s (245 k-points) and 2.1 min (600 k-points) on 16 vCPUs (AMD EPYC).", "r²SCAN single point (16 atoms, 256 k-points, spin-polarised): 43 s on 16 vCPUs (AMD EPYC).", "Together these used 67 vCPU-minutes."]}}